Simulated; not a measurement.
{"formula": "TmCrB4", "space_group": "Pbam", "property": "altermagnetism and spin splitting", "method": {"name": "r²SCAN", "program": "our DFT code", "known_error": "Its classing of a given order agreed with a second analysis for all 137 antiferromagnets in our tests, so it is as sure as the calculated order and structure."}, "notes": ["In the calculated order, spins are opposed in all of the Cr–Cr pairs at 2.41 Å and in none at 3.41 Å. The real crystal's pattern can be another.", "The class leaves out the moments of the 4f electrons that are held in the core, and so holds only while those have no order of their own.", "The remaining notes are on the crystal's structure and ground state.", "Tm is calculated as trivalent, with its 4f electrons held in the core, so their moment and levels are left out. Its PAW file is pslibrary's, regenerated with an added f projector that was set by agreement with VASP.", "r²SCAN can give a metal moments that are too large, or that the real one lacks, and can choose the wrong order."], "values": {"is_altermagnet_without_4f_moments": false, "largest_spin_moment_within_a_sphere_without_4f_moments_μB": 1.56, "best_other_order_less_best_altermagnet_meV_per_magnetic_atom": -188}, "structure": {"cell": {"a": 5.893, "b": 11.392, "c": 3.412}, "sites": [["Tm", "4g", 0.1246, 0.1511, 0], ["Cr", "4g", 0.1269, 0.4171, 0], ["B", "4h", 0.0247, 0.692, 0.5], ["B", "4h", 0.1138, 0.5471, 0.5], ["B", "4h", 0.1363, 0.968, 0.5], ["B", "4h", 0.216, 0.815, 0.5]], "relaxed_in": "r²SCAN", "starting_structure": "a calculated one from the Materials Project"}, "ground_state": {"method": "r²SCAN", "program": "our DFT code", "energy_above_hull_meV_per_atom": 0, "magnetic_order_without_4f_moments": "antiferromagnetic"}, "notes_on_the_results": {"notes": ["It isn't an altermagnet, since an inversion takes one spin's atoms to the other's, which makes the two spins' bands the same at every k-point. Of the orders that were searched, the best altermagnet lies 188 meV per Cr higher. That compares the best order of each sort on the structure and k-points of the search's rougher runs, and so leaves out what each gains by relaxing."]}}